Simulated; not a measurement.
{"formula": "BaIr2Sb2", "space_group": "P2_1/m", "property": "electric field gradients and quadrupole couplings", "method": {"name": "r²SCAN", "program": "dft", "known_error": "These runs use's own PAW data, which differ from the ground state's."}, "notes": ["The gradients are for atoms at rest. Vzz is the tensor's principal value of largest size. A coupling is the size of eQVzz/h, for the isotope's tabulated quadrupole moment Q (Stone, IAEA, INDC(NDS)-0833, 2021). A site's number counts its element's sites in the structure's order.", "Spin–orbit coupling is left out, which can move the gradients at and beside Ir and Sb. In our tests it moved some heavy elements' by next to nothing, and Bi's in Bi₂Se₃ by over half."], "caution": "Some of these results are doubtful; see the notes after them.", "values": {"sites": {"Ba": {"Vzz_1e21_V_per_m2": 2.7, "asymmetry": 1.0, "isotope": "137Ba", "quadrupole_coupling_size_MHz": 15.4, "highest_NQR_line_MHz": 8.91}, "Ir1": {"Vzz_1e21_V_per_m2": -6.79, "asymmetry": 0.4, "Vzz_axis": "towards a neighbouring Sb", "isotope": "191Ir", "quadrupole_coupling_size_MHz": 134, "highest_NQR_line_MHz": 68.7}, "Ir2": {"Vzz_1e21_V_per_m2": 16.3, "asymmetry": 0.31, "Vzz_axis": "at 85° to its shortest bond (to Sb)", "isotope": "191Ir", "quadrupole_coupling_size_MHz": 321, "highest_NQR_line_MHz": 163}, "Sb1": {"Vzz_1e21_V_per_m2": 8.42, "asymmetry": 0.21, "isotope": "121Sb", "quadrupole_coupling_size_MHz": 111, "highest_NQR_line_MHz": 32.9}, "Sb2": {"Vzz_1e21_V_per_m2": -16.3, "asymmetry": 0.12, "isotope": "121Sb", "quadrupole_coupling_size_MHz": 214, "highest_NQR_line_MHz": 64.1}}}, "structure": {"cell": {"a": 4.767, "b": 4.687, "c": 10.411, "beta": 91.73}, "sites": [["Ba", "2e", 0.2408, 0.25, 0.2496], ["Ir", "2e", 0.2604, 0.25, 0.6195], ["Ir", "2e", 0.8128, 0.25, 0.0061], ["Sb", "2e", 0.2926, 0.25, 0.8804], ["Sb", "2e", 0.7528, 0.25, 0.5012]], "relaxed_in": "r²SCAN", "starting_structure": "a calculated one, made by putting other elements into a structure from the Materials Project or the Crystallography Open Database and relaxing it with the learned potential PET-OMat"}, "ground_state": {"method": "r²SCAN", "program": "dft", "energy_above_hull_meV_per_atom": 50, "magnetic_order": "none"}, "notes_on_the_results": {"notes": ["By Löwdin's projections in the DFT code, Ir1's d orbitals hold 8.24 electrons, and dxy + dx²−y² − (dxz + dyz)/2 − dz² is −0.16, with z along the axis of Vzz; Ir2's d orbitals hold 8.24 electrons, and dxy + dx²−y² − (dxz + dyz)/2 − dz² is −0.16, with z along the axis of Vzz. These counts move charge from anions to cations, so they compare only between sites with like neighbours, and to about 0.03 electron. A positive imbalance makes Vzz more positive, but uneven p orbitals, which aren't counted, often outweigh it.", "The gradient at Ir1 and Ir2 is less sure than the known error says.", "At Ba, Sb1 and Sb2, a coarser mesh of k-points may change the gradient by up to a quarter, or by 0.04 × 10²¹ V/m² where it is small.", "Where the asymmetry is near 1, Vzz's sign and axis say little."]}, "run_times": {"this_property": ["r²SCAN single point with electric field gradients (10 atoms, 1,716 k-points): 34 s on 16 vCPUs (AMD EPYC).", "r²SCAN single point with electric field gradients on a coarser k-mesh as a check (10 atoms, 800 k-points): 3.9 min on 4 vCPUs (Intel Xeon).", "r²SCAN single point (10 atoms, 384 k-points): 22 s on 16 vCPUs (AMD EPYC).", "Together these used 30 vCPU-minutes."]}}